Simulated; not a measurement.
{"formula": "TlSrInTe3", "space_group": "Cmcm", "property": "electric field gradients and quadrupole couplings", "method": {"name": "r²SCAN+rVV10", "program": "dft", "known_error": "In our tests on 74 crystals, 83 quadrupole couplings of various elements lay typically 10% from the measured ones, and within 25% four times in five, though small ones can be far off."}, "notes": ["The gradients are for atoms at rest. Vzz is the tensor's principal value of largest size. A coupling is the size of eQVzz/h, for the isotope's tabulated quadrupole moment Q (Stone, IAEA, INDC(NDS)-0833, 2021). A site's number counts its element's sites in the structure's order.", "Spin–orbit coupling is left out, which can move the gradients at and beside Tl, In and Te. In our tests it moved some heavy elements' by next to nothing, and Bi's in Bi₂Se₃ by over half.", "We haven't compared a gradient at Tl with measurement, so the known error doesn't cover it.", "The remaining notes are on the crystal's structure and ground state.", "Without spin–orbit coupling, a narrow gap in r²SCAN+rVV10 of a compound of Sb, Te, Hg or Tl can be too wide as well as too narrow.", "With spin–orbit coupling a gap in r²SCAN+rVV10 is usually too narrow, so it needn't be nearer the real one than the gap without."], "caution": "Some of these results are doubtful; see the notes after them.", "structure": {"cell": {"a": 4.565, "b": 15.104, "c": 12.595}, "sites": [["Tl", "4c", 0, 0.2463, 0.25], ["Sr", "4a", 0, 0, 0], ["In", "4c", 0, 0.5427, 0.25], ["Te", "4c", 0, 0.9237, 0.25], ["Te", "8f", 0, 0.3518, 0.571]], "relaxed_in": "r²SCAN+rVV10", "starting_structure": "a calculated one from the Open Quantum Materials Database"}, "values": {"sites": {"Tl": {"Vzz_1e21_V_per_m2": -5.39, "asymmetry": 0.92}, "Sr": {"Vzz_1e21_V_per_m2": 2.59, "asymmetry": 0.46, "isotope": "87Sr", "quadrupole_coupling_size_MHz": 19.1, "highest_NQR_line_MHz": 3.12}, "In": {"Vzz_1e21_V_per_m2": -9.34, "asymmetry": 0.56, "Vzz_axis": "along c", "isotope": "115In", "quadrupole_coupling_size_MHz": 174, "highest_NQR_line_MHz": 28.3}, "Te1": {"Vzz_1e21_V_per_m2": -34.2, "asymmetry": 0.65}, "Te2": {"Vzz_1e21_V_per_m2": 39.7, "asymmetry": 0.11}}}, "ground_state": {"method": "r²SCAN+rVV10", "program": "dft", "energy_above_hull_meV_per_atom": 66, "magnetic_order": "none"}, "notes_on_the_results": {"notes": ["By Löwdin's projections, In's p orbital along the axis of Vzz holds 0.66 electrons, and the two across it 0.58 each on average. These counts move charge from anions to cations, so they compare only between sites with like neighbours, and to about 0.03 electron. In our tests an imbalance of under 0.2 electron followed the gradient poorly.", "Where the asymmetry is near 1, Vzz's sign and axis say little."]}, "run_times": {"this_property": ["r²SCAN+rVV10 single point with electric field gradients (12 atoms, 96 k-points): 39 s on 4 vCPUs (Intel Xeon).", "r²SCAN+rVV10 single point (12 atoms, 96 k-points): 73 s on 4 vCPUs (Intel Xeon).", "Together these used 7.5 vCPU-minutes."]}}